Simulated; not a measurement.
{"material": "K(110) on LaOCl(001) (matlockite structure)", "family": "metal films on oxides and halides", "design": {"metal": "K(110)", "substrate": "LaOCl(001)"}, "interface": "K(110) on LaOCl(001) (matlockite structure)", "metal_structure": "bcc", "model": "A clean film on a clean face, at 0 K. It is strained to a common cell with at least six of its atoms to a layer, and never to a smaller one or a multiple of that, even where the two lattices match, so it usually meets the face at many different sites. The work of adhesion is the work to part them, or twice the metal's surface energy if that is less. The contact angle follows from it by the Young–Dupré equation.", "method": "r²SCAN+rVV10 with PAW at 450 eV, in the DFT code. The learned potential PET-MAD searched for the face's reconstruction and the film's placing, and DFT relaxed the lowest that it found, with the ceramic's lower half held and the film's outer layers rigid. There is no dipole correction. Each material's crystal and surface energy, and an insulator's band edges, were calculated once beforehand, and aren't among this design's timed runs.", "check_against_measurements": {"summary": "The work of adhesion was compared with published wetting, mostly read at second hand (Harding 1970, Ogino 1973, Li 1992, Gladkikh 2015, and others). Nearly all is of liquid drops, whose works were divided by 0.78, the median ratio of the liquids' measured tensions to the calculated surface energies. On 46 pairs, changes were 0.73 J/m² off, against 0.84 for predicting none, but changes of substrate alone were no better than predicting none, and Fe, Co and Ni on silica came out about 1 J/m² too low. So the least change is supported only for a change of metal. A single contact angle, fitted to all pairs, does better, at 0.60. Pairs that reacted in the laboratory were left out, though some are allowed here, such as Ti on MgO. The angle was not scored, and the height and the barrier are unchecked. Three pairs that were found later, on Y₂O₃ and BaTiO₃, were missed by 0.4 to 0.6 J/m², and leave those figures nearly as they are. Only 16 of the listed crystals were compared, so the rest are unchecked, as are films of Sb, Bi and compounds.", "properties": {"work of adhesion": {"bar": "missed, with an error in a change of 0.73 J/m² where at most 0.45 was allowed, and 73% of signs right where 80% were needed", "least_change_taken_as_resolved": "0.8 J/m²"}}, "failed": {"a work of adhesion's change between two substrates": "an error in a change of 0.68 J/m², against a bar of 0.45 and 0.60 for predicting no change"}}, "warnings": ["A barrier below about 1 eV may be no barrier at all, since r²SCAN's Fermi level stops near its own conduction edge, which lies up to 0.8 eV below HSE06's."], "work_of_adhesion_J_per_m2": 0.23, "work_to_part_J_per_m2": 0.23, "work_to_part_before_sides_relax_J_per_m2": 0.25, "work_to_part_by_PET_MAD_J_per_m2": 0.35, "given_back_as_sides_relax_J_per_m2": {"film": 0.0, "ceramic": 0.01}, "contact_angle_degrees": 43, "metal_surface_energy_J_per_m2": 0.13, "ceramic_surface_energy_mean_of_both_faces_J_per_m2": 0.38, "first_layer_above_highest_ceramic_atom_angstrom": 3.02, "first_layer_to_nearest_ceramic_atom": {"K–Cl": {"least_angstrom": 3.17, "mean_angstrom": 3.24, "film_atoms": 7, "film_atoms_near_the_least": 7, "near_means_within_angstrom": 0.35}, "K–La": {"least_angstrom": 4.71, "mean_angstrom": 5.06, "film_atoms": 7, "film_atoms_near_the_least": 3, "near_means_within_angstrom": 0.35}, "K–O": {"least_angstrom": 5.48, "mean_angstrom": 5.82, "film_atoms": 7, "film_atoms_near_the_least": 3, "near_means_within_angstrom": 0.35}}, "in_the_top_angstrom_of_a_cell_of_the_bare_face": "1 Cl", "area_angstrom2": 134.6, "film_principal_strains": [0.0276, -0.0586], "angle_as_laid_between_film_shortest_in_plane_bond_and_face_shortest_repeat_degrees": 0.0, "k_mesh": [3, 2, 1], "electron_barrier_with_HSE06_edges_eV": 0.36, "ceramic_HSE06_gap_on_its_mesh_eV": 5.64, "barrier_range_over_the_middle_atoms_eV": 0.15, "barrier_definition": "The bulk's HSE06 conduction edge, lined up on the electrostatic potential at the slab's middle atoms, less the slab's r²SCAN+rVV10 Fermi level. The range is the span of those atoms' line-ups. That span is between single sites of a thin, relaxed slab, and isn't the mean's error. In 173 test designs the innermost atoms alone moved the mean by at most about 0.25 eV.", "bulk_HSE06_and_r2SCAN_edges_seconds_on_16_CPUs": 13, "crystals": ["LaOCl is indexed in P4/nmm, with a = 4.102 Å, c = 6.897 Å, as DFT relaxed it. It started from the Crystallography Open Database's entry 2101549, which PET-MAD relaxed first."], "structure_relaxed_by_PET_MAD": {"cell_angstrom": [[-8.203, 8.203, 0.0], [-4.102, -12.305, 0.0], [0.0, 0.0, 37.684]], "elements": ["Cl", "Cl", "Cl", "Cl", "Cl", "Cl", "Cl", "Cl", "La", "La", "La", "La", "La", "La", "La", "La", "O", "O", "O", "O", "O", "O", "O", "O", "O", "O", "O", "O", "O", "O", "O", "O", "La", "La", "La", "La", "La", "La", "La", "La", "Cl", "Cl", "Cl", "Cl", "Cl", "Cl", "Cl", "Cl", "Cl", "Cl", "Cl", "Cl", "Cl", "Cl", "Cl", "Cl", "La", "La", "La", "La", "La", "La", "La", "La", "O", "O", "O", "O", "O", "O", "O", "O", "O", "O", "O", "O", "O", "O", "O", "O", "La", "La", "La", "La", "La", "La", "La", "La", "Cl", "Cl", "Cl", "Cl", "Cl", "Cl", "Cl", "Cl", "K", "K", "K", "K", "K", "K", "K", "K", "K", "K", "K", "K", "K", "K", "K", "K", "K", "K", "K", "K", "K", "K", "K", "K", "K", "K", "K", "K"], "positions_angstrom": [[-6.153, -4.103, 5.5], [-6.153, -0.001, 5.5], [-6.153, 4.1, 5.5], [-10.255, -0.001, 5.5], [-2.052, -4.103, 5.5], [-2.052, -0.001, 5.5], [-6.153, -8.204, 5.5], [-10.255, -4.103, 5.5], [-8.204, -2.052, 6.896], [-8.204, 2.05, 6.896], [-8.204, 6.151, 6.896], [-4.103, -6.153, 6.896], [-4.103, -2.052, 6.896], [-4.103, 2.05, 6.896], [-8.204, -6.153, 6.896], [-4.103, -10.255, 6.896], [-8.205, -4.103, 8.108], [-8.205, -0.001, 8.108], [-8.205, 4.1, 8.108], [-4.103, -8.204, 8.108], [-4.103, -4.103, 8.108], [-4.103, -0.001, 8.108], [-4.103, 4.1, 8.108], [-0.002, -0.001, 8.108], [-6.154, -2.052, 8.108], [-6.154, 2.05, 8.108], [-6.154, 6.151, 8.108], [-2.052, -6.153, 8.108], [-2.052, -2.052, 8.108], [-2.052, 2.05, 8.108], [-6.154, -6.153, 8.108], [-10.256, -2.052, 8.108], [-6.154, -4.103, 9.319], [-6.154, -0.001, 9.319], [-6.154, 4.1, 9.319], [-10.255, -0.001, 9.319], [-2.052, -4.103, 9.319], [-2.052, -0.001, 9.319], [-6.154, -8.204, 9.319], [-10.255, -4.103, 9.319], [-8.203, -2.051, 10.651], [-8.203, 2.051, 10.651], [-8.203, 6.152, 10.651], [-4.102, -6.152, 10.651], [-4.102, -2.051, 10.651], [-4.102, 2.051, 10.651], [-8.203, -6.152, 10.651], [-4.102, -10.254, 10.651], [-6.146, -4.101, 12.533], [-6.146, 0.0, 12.531], [-6.146, 4.102, 12.531], [-10.251, 0.002, 12.531], [-2.048, -4.1, 12.533], [-2.047, 0.002, 12.533], [-6.147, -8.202, 12.534], [-10.25, -4.1, 12.53], [-8.194, -2.05, 13.773], [-8.194, 2.052, 13.773], [-8.194, 6.156, 13.775], [-4.094, -6.15, 13.779], [-4.093, -2.051, 13.779], [-4.093, 2.049, 13.777], [-8.196, -6.153, 13.776], [-4.093, -10.251, 13.777], [-8.193, -4.101, 15.055], [-8.191, 0.002, 15.051], [-8.191, 4.105, 15.055], [-4.091, -8.198, 15.066], [-4.092, -4.101, 15.069], [-4.092, -0.002, 15.066], [-4.092, 4.1, 15.06], [0.012, 0.006, 15.06], [-6.14, -2.052, 15.059], [-6.141, 2.05, 15.058], [-6.142, 6.153, 15.057], [-2.041, -6.151, 15.056], [-2.04, -2.05, 15.059], [-2.04, 2.051, 15.06], [-6.141, -6.153, 15.061], [-10.243, -2.049, 15.055], [-6.149, -4.101, 16.206], [-6.147, -0.0, 16.207], [-6.144, 4.104, 16.206], [-10.237, 0.004, 16.204], [-2.034, -4.099, 16.203], [-2.037, 0.001, 16.204], [-6.144, -8.202, 16.206], [-10.242, -4.097, 16.205], [-8.189, -2.05, 17.784], [-8.21, 2.048, 17.784], [-8.2, 6.16, 17.807], [-4.088, -6.163, 17.893], [-4.093, -2.069, 17.879], [-4.086, 2.036, 17.833], [-8.189, -6.163, 17.802], [-4.08, -10.25, 17.841], [-12.149, -0.427, 20.586], [-16.297, 1.243, 20.828], [-16.282, -3.501, 20.659], [-16.313, -8.148, 20.515], [-12.156, -5.152, 20.778], [-20.371, -1.703, 20.893], [-16.29, 5.951, 20.888], [-9.467, 0.115, 24.617], [-13.509, 1.949, 24.534], [-13.517, -2.733, 24.529], [-13.536, -7.453, 24.585], [-17.663, 3.601, 24.618], [-17.634, -1.078, 24.609], [-17.612, -5.727, 24.556], [-11.409, -1.39, 28.435], [-15.51, 0.368, 28.435], [-15.51, -4.32, 28.435], [-15.51, -9.007, 28.435], [-11.409, -6.077, 28.435], [-19.612, -2.562, 28.435], [-15.51, 5.055, 28.435], [-9.358, 0.075, 32.184], [-13.46, 1.833, 32.184], [-13.46, -2.855, 32.184], [-13.46, -7.542, 32.184], [-17.561, 3.59, 32.184], [-17.561, -1.097, 32.184], [-17.561, -5.784, 32.184]]}, "structure_relaxed_by_DFT": {"cell_angstrom": [[-8.203, 8.203, 0.0], [-4.102, -12.305, 0.0], [0.0, 0.0, 37.684]], "elements": ["Cl", "Cl", "Cl", "Cl", "Cl", "Cl", "Cl", "Cl", "La", "La", "La", "La", "La", "La", "La", "La", "O", "O", "O", "O", "O", "O", "O", "O", "O", "O", "O", "O", "O", "O", "O", "O", "La", "La", "La", "La", "La", "La", "La", "La", "Cl", "Cl", "Cl", "Cl", "Cl", "Cl", "Cl", "Cl", "Cl", "Cl", "Cl", "Cl", "Cl", "Cl", "Cl", "Cl", "La", "La", "La", "La", "La", "La", "La", "La", "O", "O", "O", "O", "O", "O", "O", "O", "O", "O", "O", "O", "O", "O", "O", "O", "La", "La", "La", "La", "La", "La", "La", "La", "Cl", "Cl", "Cl", "Cl", "Cl", "Cl", "Cl", "Cl", "K", "K", "K", "K", "K", "K", "K", "K", "K", "K", "K", "K", "K", "K", "K", "K", "K", "K", "K", "K", "K", "K", "K", "K", "K", "K", "K", "K"], "positions_angstrom": [[-6.153, -4.103, 5.5], [-6.153, -0.001, 5.5], [-6.153, 4.1, 5.5], [-10.255, -0.001, 5.5], [-2.052, -4.103, 5.5], [-2.052, -0.001, 5.5], [-6.153, -8.204, 5.5], [-10.255, -4.103, 5.5], [-8.204, -2.052, 6.896], [-8.204, 2.05, 6.896], [-8.204, 6.151, 6.896], [-4.103, -6.153, 6.896], [-4.103, -2.052, 6.896], [-4.103, 2.05, 6.896], [-8.204, -6.153, 6.896], [-4.103, -10.255, 6.896], [-8.205, -4.103, 8.108], [-8.205, -0.001, 8.108], [-8.205, 4.1, 8.108], [-4.103, -8.204, 8.108], [-4.103, -4.103, 8.108], [-4.103, -0.001, 8.108], [-4.103, 4.1, 8.108], [-0.002, -0.001, 8.108], [-6.154, -2.052, 8.108], [-6.154, 2.05, 8.108], [-6.154, 6.151, 8.108], [-2.052, -6.153, 8.108], [-2.052, -2.052, 8.108], [-2.052, 2.05, 8.108], [-6.154, -6.153, 8.108], [-10.256, -2.052, 8.108], [-6.154, -4.103, 9.319], [-6.154, -0.001, 9.319], [-6.154, 4.1, 9.319], [-10.255, -0.001, 9.319], [-2.052, -4.103, 9.319], [-2.052, -0.001, 9.319], [-6.154, -8.204, 9.319], [-10.255, -4.103, 9.319], [-8.203, -2.051, 10.651], [-8.203, 2.051, 10.651], [-8.203, 6.152, 10.651], [-4.102, -6.152, 10.651], [-4.102, -2.051, 10.651], [-4.102, 2.051, 10.651], [-8.203, -6.152, 10.651], [-4.102, -10.254, 10.651], [-6.149, -4.104, 12.472], [-6.146, -0.002, 12.473], [-6.146, 4.1, 12.473], [-10.248, -0.001, 12.472], [-2.043, -4.101, 12.472], [-2.045, 0.0, 12.474], [-6.148, -8.205, 12.474], [-10.249, -4.102, 12.473], [-8.195, -2.053, 13.779], [-8.192, 2.05, 13.778], [-8.192, 6.154, 13.78], [-4.093, -6.153, 13.774], [-4.093, -2.053, 13.776], [-4.094, 2.046, 13.781], [-8.196, -6.156, 13.78], [-4.092, -10.252, 13.78], [-8.196, -4.107, 15.012], [-8.193, -0.002, 15.012], [-8.191, 4.104, 15.011], [-4.092, -8.198, 15.014], [-4.093, -4.104, 15.006], [-4.093, -0.009, 15.016], [-4.094, 4.093, 15.017], [0.011, 0.005, 15.016], [-6.142, -2.055, 15.012], [-6.142, 2.046, 15.014], [-6.143, 6.151, 15.013], [-2.041, -6.152, 15.009], [-2.041, -2.05, 15.012], [-2.042, 2.049, 15.016], [-6.143, -6.156, 15.013], [-10.244, -2.049, 15.012], [-6.142, -4.106, 16.202], [-6.144, -0.006, 16.206], [-6.144, 4.098, 16.208], [-10.243, 0.003, 16.203], [-2.042, -4.102, 16.199], [-2.04, -0.003, 16.204], [-6.142, -8.204, 16.205], [-10.242, -4.1, 16.207], [-8.191, -2.065, 17.637], [-8.187, 2.064, 17.636], [-8.189, 6.189, 17.649], [-4.082, -6.113, 17.688], [-4.089, -2.102, 17.686], [-4.095, 1.995, 17.665], [-8.198, -6.186, 17.645], [-4.081, -10.195, 17.662], [-12.209, -0.653, 20.642], [-16.296, 1.304, 20.758], [-16.273, -3.363, 20.662], [-16.299, -8.154, 20.486], [-12.22, -5.399, 20.771], [-20.415, -1.812, 20.804], [-16.301, 5.901, 20.799], [-9.503, 0.178, 24.564], [-13.561, 2.007, 24.457], [-13.588, -2.7, 24.494], [-13.617, -7.429, 24.524], [-17.703, 3.712, 24.574], [-17.69, -0.953, 24.54], [-17.662, -5.63, 24.478], [-11.412, -1.392, 28.382], [-15.514, 0.365, 28.382], [-15.514, -4.322, 28.382], [-15.514, -9.01, 28.382], [-11.412, -6.08, 28.382], [-19.615, -2.564, 28.382], [-15.514, 5.053, 28.382], [-9.361, 0.072, 32.131], [-13.463, 1.83, 32.131], [-13.463, -2.857, 32.131], [-13.463, -7.545, 32.131], [-17.564, 3.588, 32.131], [-17.564, -1.1, 32.131], [-17.564, -5.787, 32.131]]}, "run_times": ["search of a film's placings with PET-MAD (124 atoms): 63 s on 16 vCPUs (AMD EPYC).", "r²SCAN+rVV10 relaxation of a slab, 5 runs (28 to 124 atoms): 22 to 486 s each on 16 vCPUs (AMD EPYC, Intel Xeon).", "r²SCAN+rVV10 levels of a slab (124 atoms): 101 s on 16 vCPUs (AMD EPYC)."]}